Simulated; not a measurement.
{"formula": "La3PtCu", "space_group": "C2/m", "property": "magnetic ground state among collinear orders", "method": {"name": "r²SCAN", "program": "dft", "known_error": "On metals with no moment on V to Ni or in an f shell in our tests, it told rightly whether a magnet has a net moment or is an antiferromagnet in 4 of 7, gave moments to 7 of 18 that have no magnetic order, and made weak magnets' moments several times too large. Its competing phases and elements may have used any of our builds. Put on one zero, their energies agreed within 0.13 meV per atom in nine of ten, but about one magnetic run in fifty ended in another state."}, "notes": ["The moments are spins alone, and a site's is that within a sphere whose radius is about 0.4 of its atom's shortest bond.", "A label such as La1 counts that element's sites, in the structure's order.", "The values with spin–orbit coupling rest on a further run, with no atom moved and the spins started along c. All the others leave it out."], "caution": "Some of these results are doubtful; see the notes after them.", "structure": {"cell": {"a": 20.572, "b": 4.044, "c": 6.983, "beta": 99.85}, "sites": [["La", "4i", 0.0078, 0, 0.2506], ["La", "4i", 0.1802, 0, 0.1165], ["La", "4i", 0.3655, 0, 0.398], ["Pt", "4i", 0.4221, 0, 0.9804], ["Cu", "4i", 0.2383, 0, 0.5942]], "relaxed_in": "r²SCAN", "starting_structure": "a calculated one from the Alexandria database"}, "values": {"magnetic_order": "ferromagnetic", "kind_of_order_is_decided_in_this_method": false, "net_moment_μB_per_formula_unit": 0.62, "magnetisation_T": 0.051, "site_moments_μB": {"La1": 0.11, "La3": 0.09}, "spin_polarisation_at_fermi_level_percent": -5, "with_spin_orbit": {"net_spin_moment_μB_per_formula_unit": 0.53}, "without_it_on_the_same_k_points": {"net_spin_moment_μB_per_formula_unit": 0.52}, "list_of_orders": [{"order": "parallel spins", "energy_meV_per_magnetic_atom": 0}, {"order": "no moments", "energy_meV_per_magnetic_atom": 6.1}]}, "ground_state": {"method": "r²SCAN", "program": "dft", "energy_above_hull_meV_per_atom": 70}, "notes_on_the_results": {"notes": ["By their coarse meshes of k-points, the list's energies can be several meV off.", "The polarisation is averaged over about 0.1 eV, and is negative since it favours the minority spin.", "The magnetic order is undecided, since the lowest states are too close to rank with confidence. One of them has no moments, and the values are for another. DFT often gives a metal weak moments that the real one lacks, so this one's may not be real.", "No state is clearly lower than this one, of those found from ten collinear starts. The list's distances and energies, per magnetic atom, are from rougher runs with fewer k-points, on the structure relaxed from parallel spins. With the two compared states relaxed and with the full k-points, the best other state lies 2.9 meV per magnetic atom higher. One rougher run, whose opposed spins are slight within the atomic spheres, ended level with parallel spins, and isn't counted among the other states. The atoms that count as magnetic here are 2/3 of the La."]}}